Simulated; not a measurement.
{"subject": "Segregation of Si in place of Al to the coincidence interface of Al3Sc(111) with Ta-terminated WC-type TaN(0001)", "series": ["Guests in place of Al at the coincidence interface of Al3Sc(111) with Ta-terminated WC-type TaN(0001), in which the guest changes", "Si in place of Al at the interfaces of Al3Sc (L12), in which the other material or the faces that meet changes"], "method": "Plane-wave PAW r²SCAN, at a cutoff of 510 eV, with no spin–orbit coupling, zero-point energy or entropy. The periodic cell has 156 sites and one guest for every 0.87 nm² of the interface, 10.0 Å from its images. Its size is fixed, and its second interface, whose atoms are held, is 14.3 Å away across the Al3Sc. The learned potential PET-MAD proposed forms at the interface from 24 starts. r²SCAN relaxed 2 of those forms, mostly the likeliest to be lowest. The perfect crystal, in a cell of 108 sites, was searched likewise. Throughout, the perfect crystal included, the guest replaces one Al atom. It may prefer another sort of site, which isn't compared here. A guest beside a vacancy wasn't tried, and a large one may lie lower there. Nor was it tried on the sites of the TaN or inside that, where it may lie lower. Relaxations ran to 0.015 eV/Å, looser than the program's default, on 4 k-points with a Gaussian smearing of 0.25 eV. Each energy is a single point on 27 k-points, at a smearing of 0.15 eV, with a search for lower electronic states, extrapolated to no smearing. In those the program solves a few k-points and interpolates to the rest, which isn't its default, and the search's trials take a coarser mesh. The other cells' meshes are about as dense. The other methods are such single points on r²SCAN's lowest structures, scaled to their own volume of Al3Sc: PBEsol (480 eV, lengths × 0.9961) and RPBE (480 eV, lengths × 1.0128). Neighbours are an element's atoms up to 1.25 times as far as its nearest. A Bader charge is left out where the program warned that the basins are ill-defined. A segregation energy is a form's energy less that of the guest's lowest form in the perfect crystal, so a negative one means that the interface binds it. Whether the guest would dissolve or precipitate isn't tested.", "known_errors": "In our tests on 6 cases at interfaces, twice the area moved the lowest segregation energy by 0.04 eV on average (8% of the mean size, and at most 0.11 eV), and the change in the work of separation by 0.07 eV on average (8% of the mean size, and at most 0.18 eV). Harder searches on other potentials found a form over 0.05 eV lower, in the bulk or at the interface, in none of 20 random cases, and on the faces in 4 of 20. None of those tests had a compound wire or SiO2. ", "lab_check": "Too few measurements could be compared to pass or fail our segregation energies at interfaces. Against the only one, a loosely measured enthalpy at Al's interface with Al₂O₃, r²SCAN bound the guest too weakly, by 57% of the measured size.", "clean_interface": {"method": "r²SCAN", "surface_cells_of_wire_and_partner": [1, 4], "angle_between_their_shortest_lattice_vectors_deg": 0.0, "wire_strain_percent": 0, "partner_principal_strains_percent": [-1.6, -1.6], "wire_thickness_A": 14.3, "partner_thickness_A": 11.1, "wire_atoms_in_a_full_layer": 12, "wire_atoms_added_at_the_interface": 0, "wires_outer_layers": [{"atoms": 12, "spacing_from_the_partners_first_layer_A": 2.37}], "pairs_across_the_interface": {"Al-N": {"shortest_A": 3.78}, "Al-Ta": {"shortest_A": 2.82, "within_3.49_A": {"pairs_per_nm2": 31.1, "mean_A": 2.85}}, "Sc-N": {"shortest_A": 4.02}, "Sc-Ta": {"shortest_A": 3.06, "within_4.08_A": {"pairs_per_nm2": 10.4, "mean_A": 3.06}}}, "work_of_separation_J_m2": 4.36, "work_of_parting_one_layer_within_the_wire_J_m2": 2.73, "found_by": "learned potentials' searches over translations and the number of the wire's formula units, with the lowest forms relaxed in r²SCAN. The orientation and termination were chosen, and the interface was kept sharp."}, "in_the_perfect_crystal": [{"form": "in place of Al", "r²SCAN": {"site_without_the_guest": {"neighbours": "4 Sc at a mean 2.89 Å and 8 Al at a mean 2.89 Å", "Voronoi_volume_A3": 17.1}, "guest_to_neighbours_A": {"Sc": [2.83, 2.83, 2.83, 2.83], "Al": [2.9, 2.9, 2.9, 2.9, 2.91, 2.91, 2.91, 2.91]}, "guest_Voronoi_volume_A3": 16.8, "largest_move_of_the_host_A": 0.06, "guest_Bader_charge_e": -1.6}}], "at_the_interface": [{"form": "in place of Al, 1.1 Å from the plane", "such_places_per_nm2": 10.37, "r²SCAN": {"site_without_the_guest": {"neighbours": "3 Ta at a mean 2.85 Å, 6 Al at a mean 2.93 Å, 3 Sc at a mean 2.92 Å and 1 N at a mean 3.78 Å", "Voronoi_volume_A3": 17.4}, "guest_to_neighbours_A": {"Ta": [2.74, 2.74, 2.76], "Al": [2.8, 2.8, 3.03, 3.03, 3.17, 3.17], "Sc": [2.86, 2.86, 2.96], "N": [3.66]}, "guest_Voronoi_volume_A3": 17.2, "largest_move_of_the_host_A": 0.07, "segregation_energy_eV": -0.33}}, {"form": "in place of Al, 3.6 Å from the plane", "such_places_per_nm2": 10.37, "r²SCAN": {"site_without_the_guest": {"neighbours": "4 Sc at a mean 2.88 Å and 8 Al at a mean 2.92 Å", "Voronoi_volume_A3": 17.3}, "guest_to_neighbours_A": {"Sc": [2.77, 2.8, 2.83, 2.83], "Al": [2.88, 2.88, 2.88, 2.88, 2.94, 2.94, 3.07, 3.07]}, "guest_Voronoi_volume_A3": 17.1, "largest_move_of_the_host_A": 0.07, "guest_Bader_charge_e": -1.58, "segregation_energy_eV": -0.21}}], "lowest_form": {"segregation_energy_eV": {"r²SCAN": -0.33, "PBEsol": -0.3, "RPBE": -0.28}, "agreement": "The methods agree on the sign. In r²SCAN, PBEsol and RPBE the interface binds the guest. They span 0.05 eV, or 15% of the largest."}, "cohesion": {"method": "The cell is parted between its two materials by 13 Å of vacuum, with a dipole correction, and relaxed. The change in the work of separation is the guest's energy on the faces less that in its lowest form at the interface (Rice and Wang's measure), so a positive one strengthens it and a negative one embrittles it. This is ideal brittle parting, with no plasticity, and it matters only as far as the guest gathers there. r²SCAN relaxed 4 of the potential's forms on the faces. The two materials stay joined at the cell's second interface.", "lab_check": "This sort missed its lab check, of the sign of a guest's effect on adhesion. With the guest in the lowest form that counted on either face, r²SCAN (in some cases r²SCAN+rVV10) had the right sign in 12 of 13 cases where it lowers a measured adhesion, and in 6 of 11 where it raises one (3 of 11 before we found values on oxides' faces unsound, and stopped counting them). With the guest kept on the wire's face those were 9 of 13 and 9 of 11. Most of the measurements are loose, and a bare face can be far more reactive than a real one.", "doubts": ["Some of these results are doubtful; see the notes after them."], "with_the_guest_on_the_face_of_the_wire": {"form": "in place of Al, in the outermost plane of the face of Al3Sc", "r²SCAN": {"site_without_the_guest": {"neighbours": "6 Al at a mean 2.91 Å and 3 Sc at a mean 2.95 Å"}, "guest_to_neighbours_A": {"Sc": [2.81, 2.82, 2.92], "Al": [2.81, 2.82, 2.85, 2.86, 2.98, 2.99]}, "largest_move_of_the_host_A": 0.1, "guest_Bader_charge_e": -1.45, "change_in_work_function_eV": -0.02, "segregation_energy_eV": -0.55}, "change_in_work_of_separation_eV_per_guest": {"r²SCAN": -0.23, "PBEsol": -0.18, "RPBE": -0.21}, "at_this_coverage": {"r²SCAN": {"J_m2": -0.04, "percent_of_the_clean_work": -1.0}}, "agreement": "The methods agree on the sign. In r²SCAN, PBEsol and RPBE it lowers the work of separation of the interface. They span 0.05 eV, or 22% of the largest."}, "with_the_guest_on_the_face_of_the_other_material": {"form": "1.9 Å beyond the outermost plane of the face of TaN, with one Al site left empty on the other face", "r²SCAN": {"site_without_the_guest": {"neighbours": "6 Al at a mean 2.91 Å and 3 Sc at a mean 2.95 Å"}, "guest_to_neighbours_A": {"Ta": [2.57, 2.57, 2.57], "N": [3.39]}, "largest_move_of_the_host_A": 0.21, "guest_Bader_charge_e": -0.72, "change_in_work_function_eV": 0.0, "segregation_energy_eV": 0.01}, "change_in_work_of_separation_eV_per_guest": {"r²SCAN": 0.34, "PBEsol": 0.72, "RPBE": 0.3}, "at_this_coverage": {"r²SCAN": {"J_m2": 0.06, "percent_of_the_clean_work": 1.4}}, "agreement": "The methods agree on the sign. In r²SCAN, PBEsol and RPBE it raises the work of this parting, which isn't the easiest. They span 0.42 eV, or 58% of the largest."}, "notes_on_the_results": {"doubts": ["In r²SCAN, on the faces, the cell without the guest is magnetic, which may be an artefact.", "The clean Al3Sc parts more easily within itself, so this isn't where the joint would break, and its own atoms may also gain by staying on the other face."]}}, "structure": {"about": "The lowest form at the interface, relaxed in r²SCAN, in Å, from the guest outwards. The interface is normal to z.", "cell": [[8.669, 5.005, 0.0], [-8.669, 5.005, 0.0], [-2.89, 1.668, 25.415]], "atoms": "Si 0.00 0.00 0.00; Ta -1.35 0.89 2.21; Ta 0.09 -1.61 2.21; Ta 1.54 0.89 2.11; Al -1.37 -2.44 -0.12; Al -2.80 0.03 -0.12; Sc -1.32 2.51 -0.35; Sc 1.52 -2.40 -0.35; Sc -1.31 -0.76 -2.54; Al 1.55 2.60 -0.13; Al 3.03 0.04 -0.13; Al 1.56 -0.76 -2.65; Al 0.12 1.73 -2.65; N 0.10 0.06 3.66; Ta -2.79 -1.61 2.21; Ta 0.09 3.39 2.21; Ta 2.99 -1.62 2.21; Al 0.08 -3.28 -2.62; Al -2.80 1.72 -2.62; Al 2.98 1.72 -2.63; N -2.80 0.06 3.66; N -1.35 -2.45 3.66; N -1.35 2.56 3.67; N 1.54 -2.45 3.67; N 1.54 2.55 3.65; N 2.98 0.06 3.65; Ta -4.24 0.89 2.13; Ta -1.35 -4.11 2.13; Sc -4.24 -2.45 -0.35; Ta -2.79 3.39 2.21; Ta 4.43 0.89 2.21; Al -4.23 -0.76 -2.62; Al -2.77 -3.28 -2.63; Al 4.43 -2.42 -0.12; Al 3.01 -3.29 -2.62; Sc 4.44 -0.77 -2.60; Al -1.34 0.89 -4.98; Al 0.10 -1.61 -4.98; Sc 1.55 0.89 -4.99; Ta -1.35 0.89 5.10; Ta 0.10 -1.61 5.10; Ta 1.54 0.89 5.09; Al -5.72 0.06 -0.12; Al 5.86 0.02 -0.12; Al -2.78 -1.61 -4.97; Al 0.10 3.40 -4.99; Ta -2.79 -1.61 5.10; Al 2.99 -1.61 -4.99; N -4.24 -2.45 3.67; Ta 0.10 3.39 5.10; Ta 2.99 -1.61 5.10; N -4.24 2.55 3.66; Ta -5.68 -1.61 2.21; N 0.10 0.06 6.55; Sc -1.34 -4.11 -4.98; Sc -4.23 0.89 -4.98; Al 1.55 -4.11 -4.98; Ta -4.24 0.89 5.09; Ta -1.35 -4.12 5.09; Ta -2.79 3.39 5.10; Al 4.44 0.89 -4.99; N -5.68 0.06 3.66; Ta 4.43 0.89 5.10; N 5.88 0.06 3.66; N -2.80 0.06 6.55; N -1.35 -2.45 6.55; N -1.35 2.56 6.55; N 1.54 -2.45 6.55; N 1.54 2.55 6.55; N 2.98 0.06 6.55; Al 0.09 0.05 -7.34; Ta -7.13 0.89 2.21; Sc -7.12 -0.77 -2.60; Al -5.68 -1.61 -4.99; Ta -5.68 -1.61 5.10; Al 7.33 -0.76 -2.62; Al -2.78 0.05 -7.34; Al -1.34 -2.44 -7.34; Al 5.88 -1.61 -4.98; Sc -1.35 2.56 -7.37; Sc 1.54 -2.45 -7.37; Al 3.00 0.05 -7.34; Al 1.54 2.57 -7.34; Ta -1.35 0.89 8.00; Ta 0.10 -1.61 8.00; N -4.24 -2.45 6.55; Ta 1.54 0.89 8.00; N -4.24 2.55 6.55; Al -8.55 0.04 -0.12; Ta -2.79 -1.61 8.00; N -5.68 0.06 6.55; Ta 0.10 3.39 8.00; Ta 2.99 -1.61 8.00; N 5.88 0.06 6.55; Ta -7.13 0.89 5.10; Sc -4.23 -2.45 -7.36; Al 0.10 -4.95 -7.34; Al 4.43 -2.44 -7.35; Ta -4.24 0.89 8.01; Ta -1.35 -4.12 8.01; Ta -2.79 3.39 8.00; Ta 4.43 0.89 8.00; Al -5.68 0.05 -7.34; N -8.58 0.06 3.66; Al 5.87 0.05 -7.34; N 0.10 0.06 9.44; N -2.80 0.06 9.44; N -1.35 -2.46 9.44; Sc -1.35 -0.78 -9.74; N -1.35 2.56 9.44; N 1.54 -2.45 9.44; Al 1.54 -0.80 -9.72; Al 0.08 1.74 -9.72; N 1.54 2.55 9.44; N 2.98 0.06 9.44; Ta -5.68 -1.61 8.00; Al -2.77 1.73 -9.72; Al 0.12 -3.27 -9.72; Al 3.01 1.74 -9.72; Al -4.24 -0.80 -9.71; Al -2.81 -3.27 -9.71; N -4.24 -2.45 9.44; N -4.24 2.55 9.44; Al 2.97 -3.27 -9.72; Sc 4.43 -0.78 -9.74; Ta -7.13 0.89 8.00; N -8.57 0.06 6.55; N -5.68 0.06 9.44; Ta -1.35 0.89 10.90; Ta 0.09 -1.61 10.90; Ta 1.54 0.89 10.94; N 5.88 0.06 9.44; Ta -2.79 -1.61 10.90; Ta 0.10 3.39 10.90; Ta 2.99 -1.61 10.90; Ta -2.80 3.39 10.90; Ta -4.24 0.89 10.94; Ta -1.35 -4.12 10.94; Ta 4.43 0.89 10.90; Sc -7.13 -0.78 -9.74; Sc 1.54 0.89 -12.00; Al 7.32 -0.80 -9.72; Al -1.35 0.95 -12.19; Al 0.15 -1.65 -12.19; Ta -5.68 -1.61 10.90; Al -2.85 -1.65 -12.19; Al 0.04 3.36 -12.19; Al 2.93 -1.65 -12.19; N -8.58 0.06 9.44; Sc -4.24 0.89 -12.00; Sc -1.35 -4.12 -12.00; Al 1.54 -4.05 -12.19; Al 4.43 0.95 -12.19; Ta -7.13 0.89 10.90; Al -5.63 -1.65 -12.19; Al 5.93 -1.65 -12.19"}, "run_times": ["relaxations with the learned potential PET-MAD, which propose the guest's sites, 3 runs (108 to 156 atoms): 61 to 228 s each on 16 vCPUs (AMD EPYC).", "r²SCAN relaxation, 12 runs (108 to 156 atoms): 76 to 773 s each on 8 vCPUs (AMD EPYC, Intel Xeon).", "r²SCAN single point, with a search for lower electronic states, in the DFT code, 2 runs (108 atoms): 228 to 355 s each on 8 vCPUs (AMD EPYC).", "PBEsol stresses of the perfect crystal, for its lattice, in the DFT code (4 atoms): 5 s on 16 vCPUs (AMD EPYC).", "PBEsol single point, with a search for lower electronic states, in the DFT code, 2 runs (108 atoms): 107 to 137 s each on 8 vCPUs (AMD EPYC).", "RPBE stresses of the perfect crystal, for its lattice, in the DFT code (4 atoms): 5 s on 16 vCPUs (AMD EPYC).", "RPBE single point, with a search for lower electronic states, in the DFT code, 2 runs (108 atoms): 145 to 166 s each on 8 vCPUs (AMD EPYC, Intel Xeon).", "r²SCAN single point, with a search for lower electronic states, in the DFT code, 3 runs (156 atoms): 824 to 977 s each on 16 vCPUs (AMD EPYC).", "PBEsol single point, with a search for lower electronic states, in the DFT code, 2 runs (156 atoms): 32 to 45 s each on one H200.", "PBEsol single point, with a search for lower electronic states, in the DFT code (156 atoms): 716 s on 16 vCPUs (Intel Xeon).", "RPBE single point, with a search for lower electronic states, in the DFT code, 2 runs (156 atoms): 28 to 47 s each on one H200.", "RPBE single point, with a search for lower electronic states, in the DFT code (156 atoms): 567 s on 16 vCPUs (AMD EPYC).", "r²SCAN single point, with a search for lower electronic states, in the DFT code (156 atoms): 251 s on one H200.", "r²SCAN single point, with a search for lower electronic states, in the DFT code, 2 runs (156 atoms): 121 to 248 s each on one H100.", "PBEsol single point, with a search for lower electronic states, in the DFT code, 2 runs (156 atoms): 43 to 44 s each on one H100.", "RPBE single point, with a search for lower electronic states, in the DFT code, 2 runs (156 atoms): 44 to 45 s each on one H100."]}